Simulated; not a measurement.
{"formula": "SrPd3Bi2", "space_group": "C2/m", "property": "relaxed structure and formation energy", "method": {"name": "r²SCAN", "program": "dft", "known_error": "On compounds other than oxides and halides in our tests, it missed measured formation enthalpies by 0.06 eV per atom and volumes by 1.6% on average. Its competing phases and elements may have used any of our builds. Put on one zero, their energies agreed within 0.13 meV per atom in nine of ten, but about one magnetic run in fifty ended in another state."}, "notes": ["A learned potential took the relaxation's first steps, and DFT finished it. No distortion of lower symmetry was looked for, except any that an order of spins or orbitals brings, so the crystal may be unstable against one.", "The values with spin–orbit coupling rest on a further run, with no atom moved. All the others leave it out. In our tests on four compounds of Pb, formation energies lay 0.12 eV per atom below measured enthalpies on average without the coupling, and 0.03 below with it.", "The hull is built from a list of measured and predicted phases of these elements, in the same method. Most of those were relaxed by a learned potential and then loosely by DFT, which in a few left the potential's cell as it was.", "In our tests the cohesive energies of 22 transition metals missed by 0.4 eV per atom on average, and a compound carries its elements' errors in proportion.", "Without spin–orbit coupling, which lowers free atoms of Tl, Pb, Bi and Po, the cohesive energy is too high.", "The states at the Fermi level are averaged over about 0.1 eV.", "A label such as Pd1 counts that element's sites, in the structure's order.", "The formation energy is relative to fcc Sr (ferromagnetic in r²SCAN, unlike the real metal; the moments lower that metal by about 8 meV per Sr atom), fcc Pd (ferromagnetic in r²SCAN, unlike the real metal; the moments lower that metal by about 10 meV per Pd atom) and rhombohedral Bi.", "Our list of phases has no other structure of this formula, so none was compared."], "structure": {"cell": {"a": 17.139, "b": 4.815, "c": 6.735, "beta": 99.96}, "sites": [["Sr", "4i", 0.1181, 0, 0.1555], ["Pd", "4i", 0.069, 0, 0.6383], ["Pd", "4i", 0.2955, 0, 0.1006], ["Pd", "4i", 0.3663, 0, 0.5038], ["Bi", "4i", 0.2301, 0, 0.6982], ["Bi", "4i", 0.4809, 0, 0.2399]], "relaxed_in": "r²SCAN", "before_relaxation": {"source": "a calculated one from the Alexandria database", "space_group": "C2/m", "cell": {"a": 17.419, "b": 4.89, "c": 6.661, "beta": 98.81}, "sites": [["Sr", "4i", 0.1191, 0, 0.1553], ["Pd", "4i", 0.0683, 0, 0.6383], ["Pd", "4i", 0.2963, 0, 0.0973], ["Pd", "4i", 0.366, 0, 0.5069], ["Bi", "4i", 0.2282, 0, 0.695], ["Bi", "4i", 0.4818, 0, 0.2418]]}}, "values": {"formation_energy_eV_per_atom": -0.554, "energy_above_hull_meV_per_atom": 6, "cohesive_energy_eV_per_atom": 3.66, "band_gap_eV": 0.0, "states_at_fermi_level_per_eV_per_atom": 0.45, "unenhanced_sommerfeld_coefficient_mJ_per_K2_per_mol_of_atoms": 1.05, "density_g_per_cm3": 10.01, "volume_Å3_per_atom": 22.81, "magnetic_order": "none", "formation_energy_with_spin_orbit_eV_per_atom": -0.51, "band_gap_with_spin_orbit_eV": 0.0, "states_at_fermi_level_with_spin_orbit_per_eV_per_atom": 0.45, "dimensions_of_bonding": 3, "is_polar": false, "nearest_neighbours_Å": {"Pd–Bi": 2.72, "Pd–Pd": 2.75, "Sr–Pd": 3.12}, "neighbours": {"Sr": "8 Pd at 3.12 to 3.71 Å and 8 Bi at 3.48 to 3.90 Å", "Pd1": "3 Bi (1 at 2.72 and 2 at 2.73 Å), 3 Pd (1 at 2.75 and 2 at 2.88 Å) and 3 Sr (1 at 3.44, 1 at 3.50 and 1 at 3.71 Å) [2 more Pd at 3.59 Å]", "Pd2": "4 Bi (1 at 2.75, 2 at 2.83 and 1 at 3.15 Å), 3 Pd (1 at 2.78 and 2 at 3.06 Å) and 3 Sr (1 at 3.12 and 2 at 3.44 Å)", "Pd3": "3 Pd (1 at 2.78 and 2 at 2.88 Å), 5 Bi (2 at 2.87, 1 at 2.88 and 2 at 3.10 Å) and 2 Sr at 3.30 Å", "Bi1": "7 Pd at 2.72 to 3.10 Å, 4 Sr (2 at 3.56, 1 at 3.82 and 1 at 3.90 Å) and 2 Bi at 3.74 Å", "Bi2": "5 Pd at 2.73 to 3.15 Å, 2 Bi at 3.41 and 3.45 Å and 4 Sr (2 at 3.48 and 2 at 3.77 Å) [2 more Pd at 3.72 Å]"}, "lowest_mixture_of_other_formulas": [{"formula": "SrPd2Bi2", "space_group": "P2_1/m", "share_of_atoms": 0.5, "formation_energy_eV_per_atom": -0.636, "structure_is_from": "the Materials Project"}, {"formula": "SrPd2Bi", "space_group": "Pna2_1", "share_of_atoms": 0.267, "formation_energy_eV_per_atom": -0.682, "structure_is_by_analogy": true}, {"formula": "Pd5Bi2", "space_group": "C2/m", "share_of_atoms": 0.233, "formation_energy_eV_per_atom": -0.256, "structure_is_from": "the Materials Project"}], "energy_above_that_mixture_meV_per_atom": 6}, "notes_on_the_results": {"notes": ["The relaxed crystal is itself among the listed phases, one from Alexandria.", "No lower state came from starting with parallel spins."]}, "run_times": {"relaxation_and_ground_state": ["The learned potential PET-MAD, first guess at the structure, which DFT may not use (12 atoms): 11 s on 4 vCPUs (Intel Xeon).", "r²SCAN single point, 5 runs (12 atoms): from 9 s (36 k-points, spin-polarised) to 49 s (360 k-points) on 4 vCPUs, summing to 2.0 min.", "r²SCAN relaxation, 2 runs (12 atoms): 59 s (162 k-points, 6 steps) and 96 s (360 k-points, 5 steps) on 4 vCPUs.", "r²SCAN single point with band energies (12 atoms, 196 k-points, bands at 233 k-points): 3.5 min on 4 vCPUs (Intel Xeon Platinum 8175M).", "r²SCAN single point with density of states (12 atoms, 72 k-points, 576-point k-mesh for the density of states): 29 s on 4 vCPUs (Intel Xeon 6975P-C).", "r²SCAN+SOC single point with density of states (12 atoms, 72 k-points, 576-point k-mesh for the density of states): 5 s on one H100 GPU.", "Together these used 35 vCPU-minutes and 5 s of an H100."]}}